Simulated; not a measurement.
{"formula": "BaV2O4(SeO3)2·H2O", "space_group": "P2_1/c", "property": "orbital make-up of the electronic states", "method": {"name": "r²SCAN, with Löwdin's projections of the states", "program": "our DFT code", "known_error": "In our tests on 61 crystals, our DFT code and VASP agreed within 0.05 eV on a centre and 1 point on a share nine times in ten, but another choice of orbitals often changes a share by 10 to 60% of itself, and typically moves a centre by 0.1 eV, or by 0.3 for an early metal's d and 0.7 for a metal's p."}, "notes": ["Our DFT code projects the states on free atoms' orbitals, made orthogonal by Löwdin's method, and our own script averages over energy, so counts and shares are approximate.", "A shell's centre is the mean energy of the middle 80% of its filled states, over all its element's atoms, and its marks are the means around their 10% and 90% points. Its count includes its share of the bonds, so a formally empty shell has one too.", "What a shell has below the lowest energy that is counted, as in the 2s bands of N, O and F, is left out, so its count can be short.", "Energies are from the valence-band top, and states are counted down to −12 eV, or −17 for Ba 5p. A shell may have gaps between its marks, so its centre is a mean and needn't be a level. Weight in a distant band can pull a mark far out, and the centre too.", "The shares of the highest filled and the lowest empty state are means over any states that are degenerate with them. Those within 0.3 eV can differ, since a flatter band nearby can outweigh that state.", "The rest of the states lies in shells that aren't named, such as most elements' outer s, or in no orbital, as between the atoms. Most metals' empty p shells aren't projected on, so their neighbours' counts and shares take in part of that weight.", "The empty d shell of Ba is projected on for the shares, and not for the counts.", "The d shell of Ba is wide enough to take in part of the neighbours' states, so its weight in the filled states can be too high.", "These states are calculated without spin–orbit coupling, which would split Ba 5p and Se 4p.", "The remaining notes are on the crystal's structure and ground state.", "The gap in r²SCAN is typically 20 to 30% too narrow, by our tests."], "values": {"filled_shells": {"Ba 5p": {"electrons_per_atom": 6.0, "centre_eV": -10.03, "lower_mark_eV": -10.6, "upper_mark_eV": -8.9}, "V 3d": {"electrons_per_atom": 2.9, "centre_eV": -3.43, "lower_mark_eV": -5.3, "upper_mark_eV": -1.6}, "H 1s": {"electrons_per_atom": 0.3, "centre_eV": -6.72, "lower_mark_eV": -7.1, "upper_mark_eV": -3.8}, "Se 4p": {"electrons_per_atom": 2.1, "centre_eV": -4.55, "lower_mark_eV": -6.2, "upper_mark_eV": -0.9}, "O 2p": {"electrons_per_atom": 4.8, "centre_eV": -2.51, "lower_mark_eV": -5.6, "upper_mark_eV": -0.5}}, "shares_within_0.3_eV_of_the_valence_band_top_percent": {"O 2p": 83, "Se 4p": 7, "Ba 5d": 1, "V 3d": 1, "the rest": 8}, "shares_within_0.3_eV_of_the_conduction_band_bottom_percent": {"V 3d": 80, "O 2p": 15, "Se 4p": 3, "the rest": 2}, "shares_of_the_highest_filled_state_percent": {"O 2p": 75, "Se 4p": 12, "Ba 5d": 3, "V 3d": 1, "the rest": 10}, "shares_of_the_lowest_empty_state_percent": {"V 3d": 82, "O 2p": 11, "Se 4p": 4, "the rest": 2}}, "structure": {"cell": {"a": 10.981, "b": 5.071, "c": 17.965, "beta": 91.75}, "sites": [["Ba", "4e", 0.1698, 0.2144, 0.4533], ["V", "4e", 0.0475, 0.2313, 0.1928], ["V", "4e", 0.4566, 0.2345, 0.8142], ["H", "4e", 0.4012, 0.1455, 0.0745], ["H", "4e", 0.4113, 0.0496, 0.5689], ["Se", "4e", 0.1563, 0.7609, 0.6081], ["Se", "4e", 0.2706, 0.7495, 0.8067], ["O", "4e", 0.0327, 0.5453, 0.6187], ["O", "4e", 0.0286, 0.5568, 0.2385], ["O", "4e", 0.0722, 0.0463, 0.5965], ["O", "4e", 0.1454, 0.6978, 0.8547], ["O", "4e", 0.1891, 0.1795, 0.2132], ["O", "4e", 0.1868, 0.7055, 0.5195], ["O", "4e", 0.3173, 0.0429, 0.8497], ["O", "4e", 0.365, 0.5289, 0.8543], ["O", "4e", 0.3663, 0.2005, 0.5499], ["O", "4e", 0.4423, 0.6934, 0.6209], ["O", "4e", 0.4791, 0.517, 0.2494]], "relaxed_in": "r²SCAN", "starting_structure": "a calculated one from the Materials Project"}, "ground_state": {"method": "r²SCAN", "program": "our DFT code", "energy_above_hull_meV_per_atom": 0, "magnetic_order": "none"}, "notes_on_the_results": {"notes": ["The highest energy at which Ba 5p holds most of the states is −9.43 eV, and the next band begins 2.30 eV above that."]}, "run_times": {"this_property": ["Our DFT code, r²SCAN single point with density of states, 2 runs (72 atoms, 45 k-points, 220-point k-mesh for the density of states): 8.4 to 8.9 min each on 16 vCPUs (Intel Xeon).", "Of these, the runs added for the analysis of the shells (methods run: r²SCAN) used 2.4 vCPU-hours.", "Of these, the runs added for the analysis of the band edges (methods run: r²SCAN) used 2.3 vCPU-hours.", "A calculation may also rest on runs that weren't added for it."]}}